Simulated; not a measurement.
{"formula": "InSnSb", "space_group": "P3m1", "property": "Mössbauer parameters", "of": {"nucleus": "121Sb"}, "method": {"name": "r²SCAN+rVV10", "program": "dft", "known_error": "In our tests its isomer shifts missed 16 measured ones by 0.5 mm/s on average, and its quadrupole couplings missed 83 measured ones of various elements, three of them Sb's, by 10% in the median."}, "notes": ["The parameters are for atoms at rest. Velocities are for the γ ray of 37.13 keV. The coupling is eQVzz, for the ground level's tabulated quadrupole moment Q of −543 mb (Stone, IAEA, INDC(NDS)-0833, 2021).", "The isomer shift is against InSb, from the density at the nucleus by a straight line that is fitted to the measured shifts of 16 sites. In our tests that line put InSb itself at +0.47 mm/s, and not at zero. How well it ranks similar crystals hasn't been tested.", "Spin–orbit coupling is left out, which can move the gradients at and beside In, Sn and Sb. In our tests it moved some heavy elements' by next to nothing, and Bi's in Bi₂Se₃ by over half."], "structure": {"cell": {"a": 4.281, "c": 5.438}, "sites": [["In", "1a", 0, 0, 0], ["Sn", "1b", "1/3", "2/3", 0.3588], ["Sb", "1c", "2/3", "1/3", 0.6628]], "relaxed_in": "r²SCAN+rVV10", "starting_structure": "a calculated one from the Alexandria database"}, "values": {"sites": {"Sb": {"isomer_shift_mm_per_s": -0.82, "quadrupole_coupling_mm_per_s": -1.09, "Vzz_1e21_V_per_m2": 2.48, "asymmetry": 0, "Vzz_axis": "along c"}}}, "ground_state": {"method": "r²SCAN+rVV10", "program": "dft", "energy_above_hull_meV_per_atom": 110, "magnetic_order": "none"}, "notes_on_the_results": {"notes": ["By Löwdin's projections, Sb's valence shell holds 1.59 s and 3.38 p electrons, of which the p orbital along the axis of Vzz holds 1.11 electrons, and the two across it 1.13 each on average. These counts move charge from anions to cations, so they compare only between sites with like neighbours, and to about 0.03 electron. In our tests an imbalance of under 0.2 electron followed the gradient poorly. In a few test crystals an s electron was worth about −19 mm/s of shift, and a p electron +1."]}, "run_times": {"this_property": ["r²SCAN+rVV10 single point with electric field gradients, 2 runs (3 atoms): 13 s (5,445 k-points) and 20 s (12,348 k-points) on 16 vCPUs (AMD EPYC).", "r²SCAN+rVV10 single point (3 atoms, 2,916 k-points): 30 s on 4 vCPUs (AMD EPYC).", "Together these used 11 vCPU-minutes."]}}